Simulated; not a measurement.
{"formula": "Sr5TaN4F2", "space_group": "Amm2", "property": "lattice thermal conductivity", "of": {"temperature_K": 300}, "method": {"name": "harmonic phonons by finite displacements in r²SCAN", "program": "Our DFT code for the forces and phonopy 4.13 for the interpolation, with our own scripts for the force constants and sums", "known_error": "In our tests of r²SCAN, 11 of 136 crystals with a measured structure had an imaginary mode, and in 7 crystals whose lowest mode was at 20i to 73i cm⁻¹, VASP's lay within 9 cm⁻¹ of it."}, "notes": ["Wavevectors q are in the reciprocal axes of the conventional cell. After ≡ comes the shortest equivalent one.", "The values leave out spin–orbit coupling.", "The remaining notes are on the crystal's structure and ground state.", "r²SCAN can choose the wrong magnetic order, or give one to a crystal that really has none."], "caution": "Some of these results are doubtful; see the notes after them.", "structure": {"cell": {"a": 7.378, "b": 10.081, "c": 6.092}, "sites": [["Sr", "2a", 0, 0, 0], ["Sr", "8f", 0.2716, 0.1767, 0.4972], ["Ta", "2b", 0.5, 0, 0.0067], ["N", "4c", 0.287, 0, 0.1982], ["N", "4e", 0.5, 0.1597, 0.8194], ["F", "4d", 0, 0.2266, 0.7988]], "relaxed_in": "r²SCAN", "starting_structure": "a calculated one from the Alexandria database"}, "values": {"conductivity_W_per_m_K": null}, "ground_state": {"method": "r²SCAN", "program": "our DFT code", "energy_above_hull_meV_per_atom": 72, "magnetic_order": "ferromagnetic", "kind_of_order_is_decided_in_this_method": false}, "notes_on_the_results": {"notes": ["No conductivity was calculated, since the Boltzmann equation needs every phonon to be real.", "With so small a gap the electrons are smeared by 0.15 eV, as a metal's are, which can put some of them across it.", "There are imaginary modes at 3 of the 6 wavevectors that were calculated. The lowest calculated mode is 61i cm⁻¹ at q = (1/2, 0, 1) ≡ (1/2, 1, 0). It has 68% of its kinetic energy on Sr, 16% on N and 16% on F. So the crystal would distort at 0 K, unless zero-point motion prevents it. Heat can make such a structure stable, which harmonic phonons can't show.", "The remaining notes are on the crystal's structure and ground state.", "The magnetic order is undecided, since a rougher run with opposed spins, which are slight within the atomic spheres, ended near or below parallel spins and wasn't followed up.", "In r²SCAN, a gap as narrow as this crystal's is often half the real one, or less."]}, "run_times": {"this_property": ["Our DFT code, r²SCAN single point, 93 runs (spin-polarised): from 25 s (12 atoms, 360 k-points) to 3.0 min (24 atoms, 180 k-points) on 16 vCPUs, summing to 2.5 h.", "phonopy, phonon spectrum and thermal properties from given force constants (12 atoms): 2 s on 4 vCPUs (AMD EPYC).", "phonopy, phonon density of states from given force constants (12 atoms): 1 s on 4 vCPUs (AMD EPYC).", "Together these used 40 vCPU-hours."]}}